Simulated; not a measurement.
{"fragment": "SiI3CH3", "formula": "SiCH3I3", "face": "C54-TiSi₂(131)", "about": "Part of a network of reactions for the thermal atomic layer deposition of TiSi2 on itself. The slab was cut from the crystal at rev-vdW-DF2's lattice (a = 4.805, b = 8.267, c = 8.541 Å), and is 7.5 Å thick, with its lowest 50% of atoms held and Si and Ti outermost. In rev-vdW-DF2 its surface energy is 10% above that of the lowest face that was tried, (111), at chemical potentials midway between those of the film's equilibria with its two neighbouring solids. In rev-vdW-DF2's tests of this slab with Cl, CO and an adatom, a finer k-mesh than the energies' moved an energy of adsorption by up to 0.01 eV (0.8%), a wider cell (where the site was the same) by 0.008 eV (0.5%), and more held layers by 0.01 eV (0.7%), where the percentages are of those energies' mean size. By rev-vdW-DF2's static energies this ending would take up more Si even at the film's Si-poor limit, so a lone fragment here binds to a face that would probably be partly covered. The film is taken to be this form of the crystal, though it may grow in another, or be amorphous.", "method": "Plane-wave PAW DFT. rev-vdW-DF2 made the structures and vibrations, from starts that learned potentials proposed, and r²SCAN+rVV10, optB88-vdW and RPBE are single points on those structures. optB88-vdW is close kin to rev-vdW-DF2, so their agreement shows little, and RPBE has no dispersion, so it binds large fragments too weakly. A star marks what is adsorbed. Each fragment is alone in its cell on a clean face, where a film that grows is crowded and rough. Energies are electronic, with no zero-point energy unless they say so. The slab is Ti24Si48, with its lowest 36 atoms held, in a cell of 1.11 nm² by 27.5 Å, with a dipole correction. Its k-mesh is 2×2 shifted for structures and 3×3 shifted for energies, which are extrapolated from a Gaussian smearing of 0.2 eV. Each energy had a search for lower electronic states. rev-vdW-DF2's also tested for a magnet, and the other methods have spin only where it found one. Free molecules and solids were relaxed in rev-vdW-DF2 too, in cells and meshes of their own, and each method has one cutoff for them and the slab. Atoms count as bonded within 1.22 times the sum of their covalent radii plus 0.1 Å, and hollows of different stacking aren't told apart. Wavenumbers are with the slab held still, so by the reduced mass the stretch of a bond to one of its atoms is too low, by up to about half where that atom is much the lighter.", "search": "The learned potential PET-MAD relaxed 112 starts, which were made by bringing the free molecule down onto the face, and as that could put its centre on the slab, 72 more that were docked. It then tried 96 changes to the lowest. Another learned potential relaxed 144 more starts. DFT relaxed 4 of the proposed structures.", "known_errors": ["Against 9 binding energies of H, O and small molecules on Ru, Rh and Ir, derived from measurements, the mean absolute error was 0.33 eV (29% of the mean size) in rev-vdW-DF2, 0.49 (43%) in r²SCAN+rVV10, 0.33 (29%) in optB88-vdW and 0.29 (25%) in RPBE. In rev-vdW-DF2, all of them were too strong. RPBE's error is mostly that of NH₃ and two alkanes, which it binds too weakly or not at all. In rev-vdW-DF2, 7 differences between them of over 0.2 eV (0.61 on average) were 25% off, and 100% had the right sign. So rev-vdW-DF2 missed our pass mark (0.2 eV and 25%, with differences under 50% off and 85% right in sign). Trends between faces are barely tested. No measured case had a halogen, a precursor or a large ligand, or was on Mo or a compound.", "A random 75 early fragments were searched again, about three times as hard and from another seed. In rev-vdW-DF2 that found a state over 0.1 eV lower (3% of a mean formation energy) in 6 of them, by at most 0.8 eV. The larger ones among them had had about 50 to 65 starts on PET-MAD, where later ones have 112."], "first_starts_that_became_something_else_on_PET-MAD": {"SiI2CH3* + I*": 14, "SiCH3* + 3 I*": 2, "SiICH3* + 2 I*": 1}, "in_rev-vdW-DF2": {"bonded": "Si to 1 Ti; I to 1 Ti; I to 2 Ti; I to 1 Si and 1 Ti", "bonds_to_the_slab_Å": {"Si5–Ti(s)": [2.67], "I6–Ti(s)": [2.77], "I7–Ti(s)": [2.94, 2.95], "I8–Si(s)": [2.87], "I8–Ti(s)": [2.97]}, "own_bonds_Å": {"C1–H2": 1.1, "C1–H3": 1.1, "C1–H4": 1.1, "C1–Si5": 1.91, "Si5–I6": 2.86, "Si5–I7": 3.08, "Si5–I8": 2.83}, "bader_charge_e": -1.0, "bader_charges_e": {"C1": -0.7, "H2": 0.03, "H3": 0.03, "H4": 0.03, "Si5": 0.93, "I6": -0.46, "I7": -0.47, "I8": -0.37}, "work_function_eV": {"clean": 4.38, "with_it": 4.27}, "d_band_centre_of_the_bonded_atoms_when_clean_eV": 1.09, "largest_move_of_a_slab_atom_Å": 0.38, "wavenumbers_cm-1": "33 41 44 55 69 73 81 89 91 102 119 137 158 186 219 628 719 750 1211 1389 1395 2941 3018 3042", "poses_and_their_eV_above_it_on_the_structures_mesh": [["Si to 1 Ti; I to 1 Ti; I to 2 Ti; I to 1 Si and 1 Ti", 0.0], ["I to 1 Ti (×2)", 1.14]], "structure_Å": "C1 0.00 0.00 4.12; H2 -0.70 -0.81 4.39; H3 0.89 -0.07 4.76; H4 -0.49 0.97 4.32; Si5 0.43 -0.04 2.26; I6 1.98 2.32 2.67; I7 -0.76 -2.89 2.17; I8 2.92 -1.37 2.16; Ti(s) -0.85 -0.84 0.06; Ti(s) 2.78 2.44 0.03; Ti(s) 0.01 -3.80 -0.53; Ti(s) 3.73 -0.58 -0.59; Si(s) 1.53 -1.84 -0.31"}, "doubts": ["Some of these results are doubtful; see the notes after them."], "notes_on_the_results": {"doubts": ["In DFT 2 of its 4 starts didn't stay whole, and the lowest of those became SiI2CH3* + I*, so this minimum may be a high and short-lived one, whose energy is no guide to how strongly the face binds it."]}, "run_times": ["a search for a fragment's poses with the learned potential PET-MAD (80 atoms): 1,060 s on 16 vCPUs (AMD EPYC).", "relaxations with a learned potential, and not DFT (80 atoms): 26 s on one shared H100.", "rev-vdW-DF2 relaxation of a slab, 5 runs (72 to 80 atoms): 31 to 479 s each on 16 vCPUs (AMD EPYC, Intel Xeon).", "rev-vdW-DF2 single point on a slab, with a search for lower electronic states, 3 runs (72 to 80 atoms): 82 to 1,055 s each on 16 vCPUs (AMD EPYC, Intel Xeon).", "r²SCAN+rVV10 single point on a slab, with a search for lower electronic states, 2 runs (72 to 80 atoms): 293 to 419 s each on 16 vCPUs (Intel Xeon).", "optB88-vdW single point on a slab, with a search for lower electronic states, 2 runs (72 to 80 atoms): 39 to 95 s each on 16 vCPUs (AMD EPYC, Intel Xeon).", "RPBE single point on a slab, with a search for lower electronic states, 2 runs (72 to 80 atoms): 40 to 68 s each on 16 vCPUs (AMD EPYC, Intel Xeon).", "rev-vdW-DF2 force constants of an adsorbate by finite differences in the DFT code, 2 runs (80 atoms): 353 to 407 s each on 16 vCPUs (AMD EPYC, Intel Xeon)."]}